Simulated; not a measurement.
{"formula": "Ag2HgSnTe2S2", "space_group": "Fmm2", "property": "Seebeck coefficient against doping and temperature", "of": {"carriers": "electrons"}, "method": {"name": "Boltzmann equation at a constant relaxation time, on r²SCAN's bands with spin–orbit coupling and without rVV10", "program": "The DFT code and BoltzTraP2 26.3.1", "known_error": "In our tests on six undoped semimetals at 300 K, it had the wrong sign in four, and missed the measured coefficients by 9 to 177 μV/K. In later tests with the DFT code on ScAs and WSi₂, whose bands overlap by over 1 eV, it had the right signs, and missed their small coefficients by up to 7 μV/K. In our tests on 18 doped crystals with gaps under 1 eV in r²SCAN, it missed 76 measured coefficients by 24 μV/K in the median, and nine in ten by under 100."}, "notes": ["BoltzTraP2 interpolated the bands from 424 k-points that symmetry leaves distinct, and misses further points near the edges by about 2 meV.", "Each mass is that of one parabolic band with as many electrons and the same conductivity or Seebeck coefficient. Those are of the electrons alone, and count the undoped crystal's own among them.", "The values without an axis are for grains of all orientations side by side.", "While one sign of carrier conducts, the coefficient depends on how the relaxation time changes with energy, and not on its length. The second set of values has scattering in proportion to the density of states, which in doped crystals missed measurements by more, nearly always falling short, and sometimes had the wrong sign. Among undoped semimetals it had the measured sign in CoSi, NbP, NbAs, TaAs and ScAs, but on r²SCAN's bands not in Fe₂VAl.", "Doping only moves the Fermi level in the static crystal's bands, which is crude at 10²¹ per cm³. Phonon drag and polarons are left out, and whether the crystal can be so doped or so heated isn't calculated.", "The remaining notes are on the crystal's structure and ground state.", "r²SCAN+rVV10 puts Cu's and Ag's filled d levels too high, so such a compound's gap is typically 0.6 to 1.1 eV too narrow, and can close."], "caution": "Some of these results are doubtful; see the notes after them.", "structure": {"cell": {"a": 8.416, "b": 8.862, "c": 12.253}, "sites": [["Ag", "8b", 0.25, 0.25, 0], ["Hg", "4a", 0, 0, 0.2178], ["Sn", "4a", 0, 0, 0.7135], ["Te", "8c", 0, 0.2448, 0.8508], ["S", "8d", 0.2366, 0, 0.5963]], "relaxed_in": "r²SCAN+rVV10", "starting_structure": "a calculated one from the Open Quantum Materials Database"}, "values": {"net_doping_per_cm3": [1e+18, 1e+19, 1e+20, 1e+21], "seebeck_coefficient_microvolt_per_K": {"300 K": [-15, -68, -48, null], "600 K": [-16, -54, -90, null], "900 K": [-24, -40, -108, null]}, "seebeck_coefficient_with_scattering_by_density_of_states_microvolt_per_K": {"300 K": [-53, -13, -10, null], "600 K": [-31, -20, -8, null], "900 K": [-29, -26, -13, null]}, "seebeck_coefficient_by_axis_microvolt_per_K": {"a": {"300 K": [59, -52, -50, null], "600 K": [92, 33, -92, null], "900 K": [88, 65, -87, null]}, "b": {"300 K": [-84, -75, -46, null], "600 K": [-122, -124, -88, null], "900 K": [-144, -144, -123, null]}, "c": {"300 K": [-89, -81, -47, null], "600 K": [-116, -122, -90, null], "900 K": [-131, -134, -121, null]}}, "conductivity_over_relaxation_time_1e18_per_ohm_m_s": {"300 K": [1.1, 1.9, 10, null], "600 K": [2.9, 3.2, 9.8, null], "900 K": [5.8, 6.0, 10, null]}, "conductivity_over_relaxation_time_by_axis_1e18_per_ohm_m_s": {"a": {"300 K": [1.6, 2.2, 11, null], "600 K": [4.3, 4.2, 11, null], "900 K": [8.8, 8.7, 12, null]}, "b": {"300 K": [0.91, 1.8, 10, null], "600 K": [2.4, 2.8, 9.7, null], "900 K": [4.4, 4.8, 9.6, null]}, "c": {"300 K": [0.75, 1.6, 9.3, null], "600 K": [2.1, 2.5, 8.9, null], "900 K": [4.2, 4.5, 8.9, null]}}, "undoped_seebeck_coefficient_microvolt_per_K": {"300 K": 0, "600 K": -12, "900 K": -22}, "undoped_seebeck_coefficient_with_scattering_by_density_of_states_microvolt_per_K": {"300 K": -58, "600 K": -32, "900 K": -29}, "undoped_seebeck_coefficient_by_axis_microvolt_per_K": {"a": {"300 K": 81, "600 K": 98, "900 K": 90}, "b": {"300 K": -81, "600 K": -121, "900 K": -144}, "c": {"300 K": -85, "600 K": -115, "900 K": -131}}, "undoped_conductivity_over_relaxation_time_1e18_per_ohm_m_s": {"300 K": 1.0, "600 K": 2.9, "900 K": 5.8}, "undoped_conductivity_over_relaxation_time_by_axis_1e18_per_ohm_m_s": {"a": {"300 K": 1.6, "600 K": 4.3, "900 K": 8.8}, "b": {"300 K": 0.85, "600 K": 2.3, "900 K": 4.4}, "c": {"300 K": 0.7, "600 K": 2.1, "900 K": 4.1}}, "undoped_carriers_of_each_sign_per_cm3": {"300 K": 3.8e+18, "600 K": 1.5e+19, "900 K": 3.9e+19}, "fermi_level_above_the_conduction_band_bottom_eV": {"300 K": [0.07, 0.13, 0.33, null], "600 K": [0.13, 0.15, 0.31, null], "900 K": [0.17, 0.18, 0.29, null]}, "conductivity_mass_in_electron_masses": {"300 K": [0.13, 0.16, 0.28, null], "600 K": [0.2, 0.21, 0.29, null], "900 K": [0.26, 0.27, 0.31, null]}, "seebeck_mass_in_electron_masses": {"300 K": [0.1, 0.12, 0.35, null], "600 K": [0.18, 0.2, 0.35, null], "900 K": [0.29, 0.3, 0.37, null]}, "highest_power_factor_over_relaxation_time_1e10_W_per_m_K2_s": {"300 K": 2.3, "600 K": 8.9, "900 K": 19}, "doping_at_that_power_factor_per_cm3": {"300 K": 8e+19, "600 K": 4e+20, "900 K": 4e+20}, "seebeck_coefficient_at_that_power_factor_microvolt_per_K": {"300 K": -52, "600 K": -58, "900 K": -83}, "with_a_coefficient_of_at_least_100_microvolt_per_K": {"highest_power_factor_over_relaxation_time_1e10_W_per_m_K2_s": {"600 K": 6.7, "900 K": 17}, "doping_at_that_power_factor_per_cm3": {"600 K": 6e+19, "900 K": 2e+20}, "seebeck_coefficient_at_that_power_factor_microvolt_per_K": {"600 K": -100, "900 K": -100}}, "overlap_of_these_bands_eV": 0.02}, "ground_state": {"method": "r²SCAN+rVV10", "program": "dft", "energy_above_hull_meV_per_atom": 80, "magnetic_order": "none"}, "notes_on_the_results": {"notes": ["The undoped crystal's own electrons and holes change the coefficient by 10 μV/K or more up to 10¹⁸ per cm³ at 300 K, up to 10¹⁹ at 600 K and up to 10²⁰ at 900 K, and the second set's often at heavier doping and lower temperature too. Those values hang on the overlap, and on giving electrons and holes the same relaxation time. r²SCAN can close a real gap. HSE06 gives these bands a gap of 0.29 eV.", "The bands have an overlap of 0.02 eV, against a gap or overlap of under 0.05 eV without spin–orbit coupling. A narrow gap or an overlap can change much with the method, and these results with it.", "Within 0.3 eV of their bottom, the conduction bands have minima at a point near k = (0.04, 0.01, 0.01) (2 valleys, in one spin–orbit branch) and at the zone-boundary point k = (1, 0, 0) (one valley, 0.20 eV higher). Here k is in the reciprocal axes of the conventional cell. Valleys with a barrier of under 15 meV between them count as one. Where the coupling parts the spins, a valley that is named for a point may lie beside it.", "If the real crystal has a gap, even HSE06 may leave it too narrow or closed, since the structure was relaxed without one, which can move the bonds that set it.", "The undoped values hang on the overlap, and the coefficient above all on the assumption that electrons and holes have the same relaxation time.", "A null Seebeck coefficient at one doping is where the Fermi level would lie over 0.5 eV beyond the overlap, which wasn't calculated.", "The highest power factor is sought among the dopings of 10¹⁷ to 10²¹ per cm³ that give the coefficient the carriers' own sign, and leave the Fermi level within 0.5 eV of the overlap. At 600 and 900 K it is still rising at one of those limits. At 300, 600 and 900 K its coefficient is under 100 μV/K in size, so the carriers' own conduction of heat would leave a poor thermoelectric."]}, "run_times": {"this_property": ["r²SCAN single point, 2 runs (8 atoms): 10 s (45 k-points) and 29 s (400 k-points) on 4 vCPUs (AMD EPYC).", "r²SCAN single point with band energies, 2 runs (8 atoms, 200 k-points): 20 s (bands at 193 k-points) and 27 s (bands at 550 k-points) on 16 vCPUs (AMD EPYC).", "r²SCAN single point with band energies, 2 runs (8 atoms, 200 k-points): 17 s (bands at 15 k-points) and 23 s (bands at 8 k-points) on 4 vCPUs (AMD EPYC).", "r²SCAN+SOC single point with band energies, 4 runs (8 atoms, 245 k-points): from 34 s (bands at 36 k-points) to 78 s (bands at 254 k-points) on 16 vCPUs (AMD EPYC), summing to 3.3 min.", "BoltzTraP2, band interpolation and Boltzmann transport (8 atoms, 10 bands, 424 irreducible k-points): 20 s on 4 vCPUs (AMD EPYC).", "BoltzTraP2, band interpolation and search for valleys (8 atoms, 10 bands, 424 irreducible k-points): 16 s on 4 vCPUs (AMD EPYC).", "Together these used 74 vCPU-minutes."]}}